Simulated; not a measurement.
{"formula": "CsSnI3", "space_group": "Pnma", "property": "the band gap in LAK, TASK, mTASK or HLE17, semilocal stand-ins for a hybrid", "method": {"name": "a meta-GGA made for gaps, starting from the crystal as relaxed in r²SCAN+rVV10", "program": "VASP 6.6.1", "settings": {"functional": "HLE17"}, "run_in": "HLE17", "in_general": "Each meta-GGA is self-consistent on the ground state's structure and magnetic order, without spin–orbit coupling. Against measured gaps, our mean signed errors for s–p semiconductors and for insulators over 4.5 eV were: TASK +0.1 and −0.5 eV, mTASK +0.4 and +0.5, LAK −0.2 and −2.4, HLE17 −0.3 and −1.7, and r²SCAN −0.6 and −2.5. All were low for oxides with empty d shells, and TASK averaged −0.7 in oxides and fluorides. VASP gives the levels, and our own scripts find the band edges. Any check in GPAW calls Libxc through a wrapper of our own for LAK and HLE17, and makes some of its PAW files afresh.", "caveats": ["HLE17's authors scaled its exchange and correlation empirically, partly to match semiconductors' measured band gaps, and this crystal may have been among those used.", "Two forms have this group. This is the yellow one, and the black perovskite is calculated apart."]}, "values": {"band_gap_in_HLE17_in_eV": 2.76, "excess_of_the_least_direct_gap_over_the_band_gap_in_HLE17_in_eV": 0.05}, "structure": {"cell": {"a": 10.393, "b": 4.711, "c": 17.707}, "sites": [["Cs", "4c", 0.0856, 0.25, 0.1694], ["Sn", "4c", 0.3442, 0.25, 0.9383], ["I", "4c", 0.204, 0.25, 0.791], ["I", "4c", 0.3349, 0.25, 0.4993], ["I", "4c", 0.4678, 0.25, 0.1183]], "relaxed_in": "r²SCAN+rVV10", "starting_structure": "a measured one from the Crystallography Open Database"}, "notes_on_the_results": {"notes": ["Band gap in HLE17, by VASP, on the structure that r²SCAN+rVV10 gave: 2.76 eV, indirect, from a point near k = (0, 0.17, 0) to a point near k = (0.46, 0, 0). The least direct gap is 2.81 eV, at a point near k = (0.34, 0, 0). Here k is in the reciprocal axes of the conventional cell.", "Band gap in r²SCAN+rVV10 itself, by our DFT code in the ground state: 2.30 eV, indirect, from a point near k = (0, 0.17, 0) to a point near k = (0.46, 0, 0)."]}, "run_times": {"this_calculation": ["VASP, HLE17 ground state and band-edge search (20 atoms, 12 k-points): 19 min on 16 vCPUs (Intel Xeon)."]}}